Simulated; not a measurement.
{"formula": "CaIrInSn", "space_group": "Amm2", "property": "Mössbauer parameters", "of": {"nucleus": "193Ir"}, "method": {"name": "r²SCAN", "program": "dft", "known_error": "These runs use's own PAW data, which differ from the ground state's."}, "notes": ["Spin–orbit coupling is left out, which can move the gradients at and beside Ir, In and Sn. In our tests it moved some heavy elements' by next to nothing, and Bi's in Bi₂Se₃ by over half."], "structure": {"cell": {"a": 7.695, "b": 4.35, "c": 10.672}, "sites": [["Ca", "2a", 0, 0, 0], ["Ca", "2b", 0.5, 0, 0.134], ["Ir", "2a", 0, 0, 0.2783], ["Ir", "2b", 0.5, 0, 0.8513], ["In", "4c", 0.3007, 0, 0.423], ["Sn", "4c", 0.2009, 0, 0.7171]], "relaxed_in": "r²SCAN", "starting_structure": "a calculated one from the Open Quantum Materials Database"}, "values": {"sites": {"Ir1": {"isomer_shift_mm_per_s": 0.02, "quadrupole_splitting_mm_per_s": -1.7, "Vzz_1e21_V_per_m2": -10.8, "asymmetry": 0.38, "Vzz_axis": "along b"}, "Ir2": {"isomer_shift_mm_per_s": 0.07, "quadrupole_splitting_mm_per_s": 0.67, "Vzz_1e21_V_per_m2": 3.95, "asymmetry": 0.8, "Vzz_axis": "along c (towards a neighbouring Ca)"}}, "mean_isomer_shift_mm_per_s": 0.04}, "ground_state": {"method": "r²SCAN", "program": "dft", "energy_above_hull_meV_per_atom": 0, "magnetic_order": "none"}, "notes_on_the_results": {"notes": ["The parameters are for atoms at rest. Velocities are for the γ ray of 73 keV. The splitting has the sign of eQVzz, for the ground level's tabulated quadrupole moment Q of +751 mb (Stone, IAEA, INDC(NDS)-0833, 2021). A site's number counts its element's sites in the structure's order.", "By Löwdin's projections in the DFT code, Ir1's d orbitals hold 8.25 electrons, and dxy + dx²−y² − (dxz + dyz)/2 − dz² is +0.04, with z along the axis of Vzz; Ir2's d orbitals hold 8.29 electrons, and dxy + dx²−y² − (dxz + dyz)/2 − dz² is −0.06, with z along the axis of Vzz. These counts move charge from anions to cations, so they compare only between sites with like neighbours, and to about 0.03 electron. A positive imbalance makes Vzz more positive, but uneven p orbitals, which aren't counted, often outweigh it.", "The isomer shift is against Ir metal, from the density at the nucleus by a straight line that is fitted to the measured shifts of 7 sites. So few sites make the known error itself unsure, and five of them are complex ions, which we calculated in salts of our own choice."]}, "run_times": {"this_property": ["r²SCAN single point with electric field gradients (8 atoms, 2,240 k-points): 4.2 min on 4 vCPUs (Intel Xeon).", "r²SCAN single point with electric field gradients on a coarser k-mesh as a check (8 atoms, 1,080 k-points): 1.9 min on 4 vCPUs (Intel Xeon).", "r²SCAN single point (8 atoms, 540 k-points): 44 s on 4 vCPUs (AMD EPYC).", "Together these used 28 vCPU-minutes."]}}